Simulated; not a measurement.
{"material": "monolayer SnS on Au(110)", "family": "contacts to monolayer semiconductors", "design": {"channel": "SnS", "contact": "Au", "face": "(110)"}, "system": "monolayer SnS on Au(110)", "channel": "SnS", "contact": "Au", "contact_structure": "fcc", "contact_face": "(110)", "method": "One unstrained sheet on a slab of the contact, relaxed in r²SCAN+rVV10 by our DFT code, with 0.1 eV of Gaussian smearing, from a structure that the learned potential PET-MAD had chosen and relaxed. The free sheet's HSE06 band edges, with spin–orbit shifts from r²SCAN in VASP, are placed by the electrostatic potential at the sheet's innermost atoms. The values are the cells' weighted mean.", "check_against_measurements": {"summary": "Against published spectra of 18 monolayers on clean conductors (such as those of Bruix et al.), hole barriers were 0.20 eV off (root mean square, and 0.64 at worst), and the change from one channel to another 0.13 eV off, while three monolayer transistors' electron barriers (Xing et al. and Liu et al.) were 0.16 to 0.63 eV under the calculated ones. The change from one contact to another is much less sure: in those spectra it was 0.23 eV off, no better than predicting no change (0.20), and in devices, mostly of thicker flakes that were calculated as one sheet, it was 0.34 eV off against 0.42, a gain that rests on one laboratory's series, with only 5 of 14 large calculated changes measured at half their size or more. One more measured contact gave no result, as its relaxation didn't settle. A later comparison, with one spectrum each of MoSSe, WSSe, PtTe₂, phosphorene, arsenene and PbI₂ (such as that of Sakano et al.), was worse: their hole barriers were 0.38 eV off (0.73 for phosphorene), and a change of channel 0.41 eV, against 0.73 for predicting none. Beyond those, only the dichalcogenides of Mo and W, PtSe₂, InSe and GaSe were compared. The other properties, the metallic compounds and most of the other contacts weren't.", "properties": {"electron barrier": {"bar": "missed, with an error of 0.23 eV in a change of contact in spectra, against 0.20 for predicting no change, though it met the bar in devices and, over all the spectra, for a change of channel", "least_change_taken_as_resolved": "0.45 eV"}, "hole barrier": {"bar": "missed, with an error of 0.23 eV in a change of contact in spectra, against 0.20 for predicting no change, though it met the bar in devices and, over all the spectra, for a change of channel", "least_change_taken_as_resolved": "0.45 eV"}}, "failed": {"a barrier's change between two contacts, against spectra": "an error in a change of 0.23 eV, against a bar of 0.40 and 0.20 for predicting no change, though it beat that against devices"}}, "limits": "This is an ideal, clean and static contact to an undoped sheet, unlike a metal that is evaporated straight onto one. The free sheet's edges are moved rigidly, which leaves out the contact's screening of the gap and the mixing of their states. Barriers read from transistors can be far lower. Only pure Fe, Co and Ni have spin, and no charge density wave is looked for, though a contact's free top layer can relax into one. The sheet can shift one thin slab's work function by up to about 0.3 eV.", "caution": "Some of these results are doubtful; see the notes after them.", "definitions": "The electron barrier is the sheet's conduction edge less the Fermi level, and the hole barrier the Fermi level less its valence edge. The spacing is between the two facing planes of atoms. The work of separation parts the two without letting either relax.", "free_sheet": {"structure": "puckered", "lattice_A": [3.959, 4.351], "ionisation_energy_eV": 5.134, "electron_affinity_eV": 2.996}, "values": {"electron_barrier_eV": 0.936, "hole_barrier_eV": 1.202, "work_function_of_slab_underside_eV": 5.036, "vacuum_level_change_on_adding_sheet_eV": -0.929, "rigid_work_of_separation_J_per_m2": 1.09, "spacing_between_outer_planes_A": 2.453}, "cells": [{"contact_thickness": "6 planes", "contact_strains": [0.0138, -0.0103], "area_A2": 155.03, "weight": 0.5, "values": {"electron_barrier_eV": 0.939, "hole_barrier_eV": 1.198, "work_function_of_slab_underside_eV": 5.033, "vacuum_level_change_on_adding_sheet_eV": -0.913, "rigid_work_of_separation_J_per_m2": 1.092, "spacing_between_outer_planes_A": 2.462}, "largest_force_eV_per_A": 0.027, "structure_from_learned_potential": {"cell_A": [[-11.878, 0.0, 0.0], [-3.959, -13.052, 0.0], [0.0, 0.0, 26.682]], "symbols": ["Sn", "Sn", "S", "S", "Sn", "Sn", "S", "S", "Sn", "Sn", "S", "S", "Sn", "Sn", "S", "S", "Sn", "Sn", "S", "S", "Sn", "Sn", "S", "S", "Sn", "Sn", "S", "S", "Sn", "Sn", "S", "S", "Sn", "Sn", "S", "S", "Au", "Au", "Au", "Au", "Au", "Au", "Au", "Au", "Au", "Au", "Au", "Au", "Au", "Au", "Au", "Au", "Au", "Au", "Au", "Au", "Au", "Au", "Au", "Au", "Au", "Au", "Au", "Au", "Au", "Au", "Au", "Au", "Au", "Au", "Au", "Au", "Au", "Au", "Au", "Au", "Au", "Au", "Au", "Au", "Au", "Au", "Au", "Au", "Au", "Au", "Au", "Au", "Au", "Au", "Au", "Au", "Au", "Au", "Au", "Au", "Au", "Au", "Au", "Au", "Au", "Au", "Au", "Au", "Au", "Au", "Au", "Au", "Au", "Au", "Au", "Au", "Au", "Au"], "positions_A": [[-27.33, -21.83, 16.387], [-25.481, -19.621, 19.648], [-27.417, -21.324, 19.066], [-25.369, -19.173, 17.091], [-27.392, -17.423, 16.683], [-25.419, -15.225, 19.612], [-27.383, -16.934, 19.286], [-25.387, -14.796, 16.977], [-23.431, -21.736, 16.75], [-21.425, -19.549, 19.608], [-23.41, -21.3, 19.311], [-21.446, -19.164, 16.981], [-23.424, -17.465, 16.769], [-21.425, -15.22, 19.682], [-23.427, -16.98, 19.276], [-21.475, -14.859, 17.129], [-23.359, -13.127, 16.7], [-21.46, -10.838, 19.619], [-23.426, -12.589, 19.225], [-21.423, -10.451, 17.062], [-19.437, -21.888, 16.737], [-17.453, -19.597, 19.63], [-19.466, -21.311, 19.232], [-17.508, -19.157, 17.094], [-19.401, -17.406, 16.619], [-17.518, -15.201, 19.66], [-19.477, -16.95, 19.205], [-17.449, -14.809, 17.106], [-19.428, -13.097, 16.537], [-17.547, -10.901, 19.643], [-19.499, -12.589, 19.194], [-17.478, -10.471, 17.037], [-15.494, -13.036, 16.786], [-13.519, -10.862, 19.668], [-15.517, -12.637, 19.325], [-13.612, -10.584, 17.094], [-3.324, -7.987, 14.25], [-6.122, -11.079, 14.242], [0.008, 0.046, 14.16], [-2.778, -3.064, 14.287], [-5.484, -6.029, 14.187], [-8.203, -9.009, 14.162], [-10.96, -12.049, 14.293], [-4.836, -0.997, 14.201], [-7.606, -3.956, 14.179], [-10.398, -7.088, 14.295], [-13.032, -9.998, 14.238], [-9.761, -1.998, 14.18], [-12.466, -5.018, 14.182], [-12.795, -7.515, 12.84], [-3.639, -10.511, 12.881], [-13.383, -12.512, 12.854], [-12.217, -2.507, 12.887], [-3.037, -5.54, 12.859], [-5.764, -8.545, 12.851], [-8.54, -11.543, 12.87], [-2.423, -0.541, 12.869], [-5.174, -3.502, 12.845], [-7.953, -6.508, 12.876], [-10.636, -9.578, 12.853], [-7.295, -1.484, 12.858], [-10.045, -4.545, 12.866], [-10.355, -7.028, 11.325], [-13.096, -10.04, 11.325], [-10.964, -12.048, 11.325], [-9.746, -2.008, 11.325], [-12.487, -5.02, 11.325], [-3.35, -8.032, 11.325], [-6.091, -11.044, 11.325], [-11.878, 0.0, 11.325], [-2.741, -3.012, 11.325], [-5.482, -6.024, 11.325], [-8.223, -9.036, 11.325], [-4.873, -1.004, 11.325], [-7.614, -4.016, 11.325], [-7.919, -6.526, 9.871], [-10.66, -9.538, 9.871], [-8.528, -11.546, 9.871], [-7.31, -1.506, 9.871], [-10.051, -4.518, 9.871], [-12.792, -7.53, 9.871], [-3.655, -10.542, 9.871], [-13.401, -12.55, 9.871], [-12.182, -2.51, 9.871], [-3.046, -5.522, 9.871], [-5.787, -8.534, 9.871], [-2.436, -0.502, 9.871], [-5.178, -3.514, 9.871], [-5.482, -6.024, 8.285], [-8.223, -9.036, 8.285], [-6.091, -11.044, 8.285], [-4.873, -1.004, 8.285], [-7.614, -4.016, 8.285], [-10.355, -7.028, 8.285], [-13.096, -10.04, 8.285], [-10.964, -12.048, 8.285], [-9.746, -2.008, 8.285], [-12.487, -5.02, 8.285], [-3.35, -8.032, 8.285], [0.0, 0.0, 8.285], [-2.741, -3.012, 8.285], [-3.046, -5.522, 7.0], [-5.787, -8.534, 7.0], [-3.655, -10.542, 7.0], [-2.436, -0.502, 7.0], [-5.178, -3.514, 7.0], [-7.919, -6.526, 7.0], [-10.66, -9.538, 7.0], [-8.528, -11.546, 7.0], [-7.31, -1.506, 7.0], [-10.051, -4.518, 7.0], [-12.792, -7.53, 7.0], [-13.401, -12.55, 7.0], [-12.182, -2.51, 7.0]]}, "structure_after_dft": {"cell_A": [[-11.878, 0.0, 0.0], [-3.959, -13.052, 0.0], [0.0, 0.0, 26.682]], "symbols": ["Sn", "Sn", "S", "S", "Sn", "Sn", "S", "S", "Sn", "Sn", "S", "S", "Sn", "Sn", "S", "S", "Sn", "Sn", "S", "S", "Sn", "Sn", "S", "S", "Sn", "Sn", "S", "S", "Sn", "Sn", "S", "S", "Sn", "Sn", "S", "S", "Au", "Au", "Au", "Au", "Au", "Au", "Au", "Au", "Au", "Au", "Au", "Au", "Au", "Au", "Au", "Au", "Au", "Au", "Au", "Au", "Au", "Au", "Au", "Au", "Au", "Au", "Au", "Au", "Au", "Au", "Au", "Au", "Au", "Au", "Au", "Au", "Au", "Au", "Au", "Au", "Au", "Au", "Au", "Au", "Au", "Au", "Au", "Au", "Au", "Au", "Au", "Au", "Au", "Au", "Au", "Au", "Au", "Au", "Au", "Au", "Au", "Au", "Au", "Au", "Au", "Au", "Au", "Au", "Au", "Au", "Au", "Au", "Au", "Au", "Au", "Au", "Au", "Au"], "positions_A": [[-27.358, -21.78, 16.436], [-25.457, -19.606, 19.62], [-27.415, -21.308, 19.117], [-25.396, -19.181, 17.046], [-27.398, -17.416, 16.638], [-25.424, -15.238, 19.551], [-27.384, -16.951, 19.268], [-25.419, -14.828, 16.894], [-23.445, -21.747, 16.695], [-21.435, -19.567, 19.538], [-23.407, -21.306, 19.275], [-21.457, -19.168, 16.895], [-23.439, -17.463, 16.721], [-21.439, -15.233, 19.634], [-23.438, -16.994, 19.244], [-21.482, -14.839, 17.077], [-23.394, -13.118, 16.631], [-21.465, -10.866, 19.609], [-23.445, -12.603, 19.17], [-21.437, -10.434, 17.065], [-19.47, -21.854, 16.672], [-17.479, -19.607, 19.619], [-19.488, -21.339, 19.188], [-17.501, -19.144, 17.086], [-19.414, -17.403, 16.571], [-17.512, -15.225, 19.647], [-19.487, -16.944, 19.174], [-17.469, -14.813, 17.094], [-19.472, -13.096, 16.536], [-17.54, -10.9, 19.567], [-19.5, -12.603, 19.199], [-17.507, -10.496, 16.936], [-15.529, -13.08, 16.729], [-13.513, -10.856, 19.575], [-15.504, -12.622, 19.265], [-13.567, -10.503, 16.977], [-3.33, -8.03, 14.159], [-6.085, -11.014, 14.181], [0.021, 0.048, 14.107], [-2.757, -3.058, 14.221], [-5.492, -6.043, 14.164], [-8.201, -8.997, 14.108], [-10.955, -12.082, 14.2], [-4.85, -1.036, 14.159], [-7.601, -3.982, 14.125], [-10.374, -7.044, 14.22], [-13.073, -10.073, 14.176], [-9.752, -1.995, 14.162], [-12.47, -5.023, 14.136], [-12.777, -7.544, 12.851], [-3.643, -10.525, 12.832], [-13.379, -12.551, 12.821], [-12.21, -2.499, 12.867], [-3.035, -5.546, 12.855], [-5.769, -8.525, 12.822], [-8.524, -11.548, 12.874], [-2.431, -0.512, 12.88], [-5.162, -3.529, 12.834], [-7.946, -6.501, 12.844], [-10.647, -9.568, 12.876], [-7.292, -1.507, 12.836], [-10.05, -4.514, 12.852], [-10.355, -7.028, 11.308], [-13.096, -10.04, 11.308], [-10.964, -12.048, 11.308], [-9.746, -2.008, 11.308], [-12.487, -5.02, 11.308], [-3.35, -8.032, 11.308], [-6.091, -11.044, 11.308], [-11.878, 0.0, 11.308], [-2.741, -3.012, 11.308], [-5.482, -6.024, 11.308], [-8.223, -9.036, 11.308], [-4.873, -1.004, 11.308], [-7.614, -4.016, 11.308], [-7.919, -6.526, 9.924], [-10.66, -9.538, 9.924], [-8.528, -11.546, 9.924], [-7.31, -1.506, 9.924], [-10.051, -4.518, 9.924], [-12.792, -7.53, 9.924], [-3.655, -10.542, 9.924], [-13.401, -12.55, 9.924], [-12.182, -2.51, 9.924], [-3.046, -5.522, 9.924], [-5.787, -8.534, 9.924], [-2.436, -0.502, 9.924], [-5.178, -3.514, 9.924], [-5.482, -6.024, 8.351], [-8.223, -9.036, 8.351], [-6.091, -11.044, 8.351], [-4.873, -1.004, 8.351], [-7.614, -4.016, 8.351], [-10.355, -7.028, 8.351], [-13.096, -10.04, 8.351], [-10.964, -12.048, 8.351], [-9.746, -2.008, 8.351], [-12.487, -5.02, 8.351], [-3.35, -8.032, 8.351], [0.0, 0.0, 8.351], [-2.741, -3.012, 8.351], [-3.046, -5.522, 7.083], [-5.787, -8.534, 7.083], [-3.655, -10.542, 7.083], [-2.436, -0.502, 7.083], [-5.178, -3.514, 7.083], [-7.919, -6.526, 7.083], [-10.66, -9.538, 7.083], [-8.528, -11.546, 7.083], [-7.31, -1.506, 7.083], [-10.051, -4.518, 7.083], [-12.792, -7.53, 7.083], [-13.401, -12.55, 7.083], [-12.182, -2.51, 7.083]]}}, {"contact_thickness": "7 planes", "contact_strains": [0.0138, -0.0103], "area_A2": 155.03, "weight": 0.5, "values": {"electron_barrier_eV": 0.933, "hole_barrier_eV": 1.205, "work_function_of_slab_underside_eV": 5.04, "vacuum_level_change_on_adding_sheet_eV": -0.944, "rigid_work_of_separation_J_per_m2": 1.087, "spacing_between_outer_planes_A": 2.443}, "largest_force_eV_per_A": 0.027, "structure_from_learned_potential": {"cell_A": [[-11.878, 0.0, 0.0], [-3.959, -13.052, 0.0], [0.0, 0.0, 28.148]], "symbols": ["Sn", "Sn", "S", "S", "Sn", "Sn", "S", "S", "Sn", "Sn", "S", "S", "Sn", "Sn", "S", "S", "Sn", "Sn", "S", "S", "Sn", "Sn", "S", "S", "Sn", "Sn", "S", "S", "Sn", "Sn", "S", "S", "Sn", "Sn", "S", "S", "Au", "Au", "Au", "Au", "Au", "Au", "Au", "Au", "Au", "Au", "Au", "Au", "Au", "Au", "Au", "Au", "Au", "Au", "Au", "Au", "Au", "Au", "Au", "Au", "Au", "Au", "Au", "Au", "Au", "Au", "Au", "Au", "Au", "Au", "Au", "Au", "Au", "Au", "Au", "Au", "Au", "Au", "Au", "Au", "Au", "Au", "Au", "Au", "Au", "Au", "Au", "Au", "Au", "Au", "Au", "Au", "Au", "Au", "Au", "Au", "Au", "Au", "Au", "Au", "Au", "Au", "Au", "Au", "Au", "Au", "Au", "Au", "Au", "Au", "Au", "Au", "Au", "Au", "Au", "Au", "Au", "Au", "Au", "Au", "Au", "Au", "Au", "Au", "Au", "Au", "Au"], "positions_A": [[-27.327, -21.833, 17.849], [-25.481, -19.627, 21.113], [-27.417, -21.33, 20.529], [-25.369, -19.178, 18.556], [-27.392, -17.43, 18.151], [-25.419, -15.231, 21.073], [-27.383, -16.941, 20.752], [-25.388, -14.8, 18.434], [-23.434, -21.742, 18.216], [-21.423, -19.554, 21.066], [-23.409, -21.306, 20.775], [-21.444, -19.166, 18.436], [-23.424, -17.469, 18.234], [-21.425, -15.225, 21.148], [-23.428, -16.986, 20.741], [-21.476, -14.865, 18.594], [-23.358, -13.13, 18.163], [-21.462, -10.844, 21.085], [-23.428, -12.595, 20.689], [-21.424, -10.456, 18.528], [-19.436, -21.892, 18.199], [-17.453, -19.604, 21.095], [-19.467, -21.318, 20.695], [-17.509, -19.162, 18.559], [-19.398, -17.406, 18.083], [-17.518, -15.207, 21.128], [-19.478, -16.955, 20.671], [-17.449, -14.815, 18.574], [-19.429, -13.105, 18.005], [-17.548, -10.907, 21.104], [-19.5, -12.595, 20.66], [-17.48, -10.477, 18.494], [-15.495, -13.041, 18.251], [-13.518, -10.865, 21.129], [-15.516, -12.641, 20.788], [-13.613, -10.59, 18.554], [-3.325, -7.993, 15.712], [-6.119, -11.077, 15.709], [0.01, 0.046, 15.628], [-2.778, -3.066, 15.75], [-5.484, -6.033, 15.655], [-8.2, -9.005, 15.63], [-10.96, -12.054, 15.754], [-4.835, -0.998, 15.669], [-7.606, -3.958, 15.646], [-10.398, -7.088, 15.76], [-13.03, -10.001, 15.704], [-9.759, -1.999, 15.649], [-12.463, -5.017, 15.652], [-12.794, -7.516, 14.31], [-3.638, -10.514, 14.347], [-13.382, -12.515, 14.32], [-12.216, -2.507, 14.356], [-3.035, -5.541, 14.329], [-5.764, -8.547, 14.316], [-8.538, -11.543, 14.341], [-2.421, -0.541, 14.338], [-5.175, -3.504, 14.314], [-7.953, -6.508, 14.343], [-10.633, -9.578, 14.322], [-7.293, -1.487, 14.326], [-10.045, -4.545, 14.334], [-10.355, -7.028, 12.81], [-13.096, -10.04, 12.81], [-10.964, -12.048, 12.81], [-9.746, -2.008, 12.81], [-12.487, -5.02, 12.81], [-3.35, -8.032, 12.81], [-6.091, -11.044, 12.81], [-11.878, 0.0, 12.81], [-2.741, -3.012, 12.81], [-5.482, -6.024, 12.81], [-8.223, -9.036, 12.81], [-4.873, -1.004, 12.81], [-7.614, -4.016, 12.81], [-7.919, -6.526, 11.302], [-10.66, -9.538, 11.302], [-8.528, -11.546, 11.302], [-7.31, -1.506, 11.302], [-10.051, -4.518, 11.302], [-12.792, -7.53, 11.302], [-3.655, -10.542, 11.302], [-13.401, -12.55, 11.302], [-12.182, -2.51, 11.302], [-3.046, -5.522, 11.302], [-5.787, -8.534, 11.302], [-2.436, -0.502, 11.302], [-5.178, -3.514, 11.302], [-5.482, -6.024, 9.871], [-8.223, -9.036, 9.871], [-6.091, -11.044, 9.871], [-4.873, -1.004, 9.871], [-7.614, -4.016, 9.871], [-10.355, -7.028, 9.871], [-13.096, -10.04, 9.871], [-10.964, -12.048, 9.871], [-9.746, -2.008, 9.871], [-12.487, -5.02, 9.871], [-3.35, -8.032, 9.871], [0.0, 0.0, 9.871], [-2.741, -3.012, 9.871], [-3.046, -5.522, 8.266], [-5.787, -8.534, 8.266], [-3.655, -10.542, 8.266], [-2.436, -0.502, 8.266], [-5.178, -3.514, 8.266], [-7.919, -6.526, 8.266], [-10.66, -9.538, 8.266], [-8.528, -11.546, 8.266], [-7.31, -1.506, 8.266], [-10.051, -4.518, 8.266], [-12.792, -7.53, 8.266], [-13.401, -12.55, 8.266], [-12.182, -2.51, 8.266], [-12.487, -5.02, 7.0], [-3.35, -8.032, 7.0], [-13.096, -10.04, 7.0], [0.0, 0.0, 7.0], [-2.741, -3.012, 7.0], [-5.482, -6.024, 7.0], [-8.223, -9.036, 7.0], [-6.091, -11.044, 7.0], [-4.873, -1.004, 7.0], [-7.614, -4.016, 7.0], [-10.355, -7.028, 7.0], [-10.964, -12.048, 7.0], [-9.746, -2.008, 7.0]]}, "structure_after_dft": {"cell_A": [[-11.878, 0.0, 0.0], [-3.959, -13.052, 0.0], [0.0, 0.0, 28.148]], "symbols": ["Sn", "Sn", "S", "S", "Sn", "Sn", "S", "S", "Sn", "Sn", "S", "S", "Sn", "Sn", "S", "S", "Sn", "Sn", "S", "S", "Sn", "Sn", "S", "S", "Sn", "Sn", "S", "S", "Sn", "Sn", "S", "S", "Sn", "Sn", "S", "S", "Au", "Au", "Au", "Au", "Au", "Au", "Au", "Au", "Au", "Au", "Au", "Au", "Au", "Au", "Au", "Au", "Au", "Au", "Au", "Au", "Au", "Au", "Au", "Au", "Au", "Au", "Au", "Au", "Au", "Au", "Au", "Au", "Au", "Au", "Au", "Au", "Au", "Au", "Au", "Au", "Au", "Au", "Au", "Au", "Au", "Au", "Au", "Au", "Au", "Au", "Au", "Au", "Au", "Au", "Au", "Au", "Au", "Au", "Au", "Au", "Au", "Au", "Au", "Au", "Au", "Au", "Au", "Au", "Au", "Au", "Au", "Au", "Au", "Au", "Au", "Au", "Au", "Au", "Au", "Au", "Au", "Au", "Au", "Au", "Au", "Au", "Au", "Au", "Au", "Au", "Au"], "positions_A": [[-27.35, -21.799, 17.838], [-25.466, -19.622, 21.055], [-27.418, -21.322, 20.525], [-25.385, -19.181, 18.488], [-27.39, -17.401, 18.093], [-25.424, -15.235, 20.999], [-27.384, -16.951, 20.724], [-25.412, -14.829, 18.342], [-23.434, -21.732, 18.154], [-21.435, -19.566, 20.985], [-23.41, -21.319, 20.734], [-21.46, -19.183, 18.341], [-23.433, -17.462, 18.172], [-21.434, -15.238, 21.066], [-23.436, -16.997, 20.69], [-21.476, -14.844, 18.511], [-23.388, -13.119, 18.086], [-21.468, -10.86, 21.038], [-23.447, -12.609, 20.623], [-21.43, -10.437, 18.492], [-19.46, -21.861, 18.127], [-17.468, -19.611, 21.045], [-19.485, -21.335, 20.636], [-17.494, -19.14, 18.514], [-19.415, -17.407, 18.02], [-17.518, -15.23, 21.082], [-19.491, -16.964, 20.62], [-17.468, -14.82, 18.531], [-19.454, -13.082, 17.972], [-17.543, -10.906, 21.017], [-19.502, -12.6, 20.638], [-17.496, -10.496, 18.39], [-15.52, -13.07, 18.186], [-13.517, -10.869, 21.024], [-15.513, -12.643, 20.724], [-13.584, -10.535, 18.433], [-3.321, -8.027, 15.618], [-6.09, -11.018, 15.664], [0.007, 0.044, 15.568], [-2.75, -3.054, 15.682], [-5.496, -6.047, 15.632], [-8.209, -9.002, 15.571], [-10.948, -12.079, 15.659], [-4.861, -1.05, 15.627], [-7.602, -3.979, 15.58], [-10.362, -7.037, 15.698], [-13.074, -10.08, 15.653], [-9.754, -1.99, 15.632], [-12.475, -5.031, 15.598], [-12.769, -7.546, 14.283], [-3.645, -10.527, 14.278], [-13.384, -12.547, 14.263], [-12.205, -2.501, 14.305], [-3.039, -5.545, 14.298], [-5.773, -8.531, 14.268], [-8.518, -11.551, 14.31], [-2.441, -0.512, 14.316], [-5.159, -3.53, 14.267], [-7.943, -6.506, 14.282], [-10.653, -9.566, 14.312], [-7.299, -1.504, 14.274], [-10.055, -4.516, 14.291], [-10.355, -7.028, 12.793], [-13.096, -10.04, 12.793], [-10.964, -12.048, 12.793], [-9.746, -2.008, 12.793], [-12.487, -5.02, 12.793], [-3.35, -8.032, 12.793], [-6.091, -11.044, 12.793], [-11.878, 0.0, 12.793], [-2.741, -3.012, 12.793], [-5.482, -6.024, 12.793], [-8.223, -9.036, 12.793], [-4.873, -1.004, 12.793], [-7.614, -4.016, 12.793], [-7.919, -6.526, 11.334], [-10.66, -9.538, 11.334], [-8.528, -11.546, 11.334], [-7.31, -1.506, 11.334], [-10.051, -4.518, 11.334], [-12.792, -7.53, 11.334], [-3.655, -10.542, 11.334], [-13.401, -12.55, 11.334], [-12.182, -2.51, 11.334], [-3.046, -5.522, 11.334], [-5.787, -8.534, 11.334], [-2.436, -0.502, 11.334], [-5.178, -3.514, 11.334], [-5.482, -6.024, 9.926], [-8.223, -9.036, 9.926], [-6.091, -11.044, 9.926], [-4.873, -1.004, 9.926], [-7.614, -4.016, 9.926], [-10.355, -7.028, 9.926], [-13.096, -10.04, 9.926], [-10.964, -12.048, 9.926], [-9.746, -2.008, 9.926], [-12.487, -5.02, 9.926], [-3.35, -8.032, 9.926], [0.0, 0.0, 9.926], [-2.741, -3.012, 9.926], [-3.046, -5.522, 8.366], [-5.787, -8.534, 8.366], [-3.655, -10.542, 8.366], [-2.436, -0.502, 8.366], [-5.178, -3.514, 8.366], [-7.919, -6.526, 8.366], [-10.66, -9.538, 8.366], [-8.528, -11.546, 8.366], [-7.31, -1.506, 8.366], [-10.051, -4.518, 8.366], [-12.792, -7.53, 8.366], [-13.401, -12.55, 8.366], [-12.182, -2.51, 8.366], [-12.487, -5.02, 7.098], [-3.35, -8.032, 7.098], [-13.096, -10.04, 7.098], [0.0, 0.0, 7.098], [-2.741, -3.012, 7.098], [-5.482, -6.024, 7.098], [-8.223, -9.036, 7.098], [-6.091, -11.044, 7.098], [-4.873, -1.004, 7.098], [-7.614, -4.016, 7.098], [-10.355, -7.028, 7.098], [-10.964, -12.048, 7.098], [-9.746, -2.008, 7.098]]}}], "notes_on_the_results": {"notes": ["the sheet is chemically bound, by over 1 J/m², so mixed states may lie in its gap, and the barriers only say where the free sheet's edges would lie"]}, "run_times": ["starting structure from the learned potential PET-MAD, 2 runs (114 to 127 atoms): 59 to 61 s each on 16 vCPUs (AMD EPYC).", "r²SCAN+rVV10 relaxation in our DFT code, 2 runs (114 to 127 atoms): 645 to 1,312 s each on 60 vCPUs (AMD EPYC).", "r²SCAN+rVV10 single point in our DFT code, 2 runs (114 to 127 atoms): 295 to 337 s each on 60 vCPUs (AMD EPYC).", "r²SCAN+rVV10 single points on the whole and its two parts in our DFT code (114 atoms): 193 s on 60 vCPUs (AMD EPYC).", "r²SCAN+rVV10 single points on the whole and its two parts in our DFT code (127 atoms): 710 s on 60 vCPUs (AMD EPYC)."]}